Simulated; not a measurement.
{"formula": "BaPdSb2", "space_group": "Cmcm", "property": "phonon-limited electrical resistivity", "method": {"name": "Harmonic phonons and their coupling to the electrons by linear response in PBEsol, with spin–orbit coupling, and then the Boltzmann equation, whose result our own script scales to the converged plasma energy", "program": "dft", "known_error": "In our tests on 16 heavy metals it gave 0.6 to 1.3 times the measured resistivities, and typically 0.85 times."}, "notes": ["The mesh of phonons stands for a supercell 12 Å wide. The electrons' smearing of 0.4 eV, with which the phonons were calculated, can hide a weak charge-density wave. For the sums over the Fermi surface, the phonons and their coupling were interpolated onto a much denser mesh.", "The resistivity that is given without an axis is the inverse of the conductivity's mean over directions, the mean free path is a mean too, and the plasma energy a root mean square.", "In our tests on 19 superconductors, which were without spin–orbit coupling, λ in PBEsol missed the value inferred from experiment by a factor of 1.4 on average.", "It's in PBEsol since we don't run r²SCAN's linear response with spin–orbit coupling."], "caution": "Some of these results are doubtful; see the notes after them.", "values": {"resistivity_300K_microohm_cm": 39, "resistivity_by_axis_300K_microohm_cm": {"a": 34, "b": 100, "c": 26}, "resistivity_rise_300K_percent_per_K": 0.34, "resistivity_77K_microohm_cm": 8.4, "resistivity_of_8nm_wire_along_best_of_three_axes_300K_microohm_cm": 40, "current_weighted_mean_free_path_300K_nm": 7.4, "drude_lifetime_300K_fs": 11, "electronic_thermal_conductivity_by_wiedemann_franz_300K_W_per_m_K": 19, "plasma_energy_eV": 3.4, "plasma_energy_by_axis_eV": {"a": 3.6, "b": 2.0, "c": 4.1}, "root_mean_square_fermi_speed_1e6_m_per_s": 0.63, "states_of_both_spins_at_fermi_level_per_eV_per_atom": 0.3, "electron_phonon_coupling_lambda": 0.38, "transport_electron_phonon_coupling": 0.37, "phonon_energy_below_which_half_of_the_transport_coupling_lies_meV": 8.6, "phonon_energy_below_which_half_of_the_resistivity_at_77K_lies_meV": 7.7}, "structure": {"cell": {"a": 4.911, "b": 18.561, "c": 4.913}, "sites": [["Ba", "4c", 0, 0.1069, 0.25], ["Pd", "4c", 0, 0.3132, 0.25], ["Sb", "4c", 0, 0.4572, 0.25], ["Sb", "4c", 0, 0.7495, 0.25]], "relaxed_in": "r²SCAN+rVV10", "starting_structure": "a calculated one from the Materials Project"}, "ground_state": {"method": "r²SCAN+rVV10", "program": "dft", "energy_above_hull_meV_per_atom": 0, "magnetic_order": "none"}, "notes_on_the_results": {"notes": ["The values aren't for the structure given, but for the one to which it relaxes again in PBEsol without dispersion forces or spin–orbit coupling, where its volume is 2.1% smaller.", "In μΩ cm, the resistivity is 1207 times the transport coupling, λ_tr, over the square of the plasma energy in eV, times 0.99 for how fully 300 K excites the phonons, and times 1.00 for the rest: the current favours the states that scatter least, and the bands change within kT of the Fermi level. The rise with temperature and the value at 77 K are by Ziman's formula, which at 77 K lay 10 to 80% above the full Boltzmann equation in our tests.", "The wire is a square one along c, the best of three directions at right angles, whose walls scatter every electron diffusely. Wires in other directions may differ: in our two tests on cubic metals, they gave up to 7% more in NiAl, and about twice as much in ReO₃.", "The mean free path isn't scaled to the converged plasma energy, and its convergence with the mesh for the Fermi surface wasn't checked. With an eighth of the points on the mesh for the Fermi surface, the resistivity comes out within 1%, and the wire's differs by under 1%. The full mesh's density of states is within 3% of the converged one. The phonons' own mesh wasn't refined. The phonons were calculated directly at none of the wavevectors that would double the primitive cell, so an instability there could be missed."]}, "run_times": {"this_property": ["PBEsol single point, 2 runs (8 atoms): 6 s (48 k-points) and 15 s (400 k-points) on 4 vCPUs (AMD EPYC).", "PBEsol relaxation (8 atoms, 160 k-points, 5 steps): 12 s on 4 vCPUs (AMD EPYC).", "PBEsol relaxation (8 atoms, 400 k-points, 4 steps): 12 s on 16 vCPUs (AMD EPYC).", "PBEsol+SOC DFPT electron–phonon coupling with its ground state, Boltzmann resistivity and Eliashberg equations (8 atoms, 243 k-points, 9-point q-mesh, 4,608-point fine k- and q-mesh): 92 min on 60 vCPUs (Intel Xeon).", "Together these used 92 vCPU-hours."]}}